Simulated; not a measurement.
{"formula": "CaIr3Sn2", "space_group": "P6/mmm", "property": "Bader charges", "method": {"name": "r²SCAN, with Bader's analysis of the density", "program": "our DFT code", "known_error": "In our tests on over 100 crystals, our DFT code's and VASP's mean charges of an element differed by 0.01 e in the median, and by about 0.3 e at most, in perchlorates, where our DFT code's match a calculation with all the electrons."}, "notes": ["A Bader charge is not an oxidation state: in a salt it's usually smaller, and in an alloy it also counts how the atoms share the space.", "Our own script averages the atoms' charges, and gives any maximum of the density on a bond between two like atoms of a non-metal or metalloid to those atoms.", "Electrons between the atoms, as in an electride, count as an atom's unless the density has a maximum there.", "The values leave out spin–orbit coupling."], "values": {"mean_charges_e": {"Ca": 1.48, "Ir": -0.93, "Sn": 0.65}, "mean_basin_volumes_Å3": {"Ca": 14.3, "Ir": 23.4, "Sn": 17.0}}, "structure": {"cell": {"a": 5.769, "c": 4.117}, "sites": [["Ca", "1a", 0, 0, 0], ["Ir", "3g", 0.5, 0, 0.5], ["Sn", "2c", "1/3", "2/3", 0]], "relaxed_in": "r²SCAN", "starting_structure": "a calculated one from the Alexandria database"}, "ground_state": {"method": "r²SCAN", "program": "our DFT code", "energy_above_hull_meV_per_atom": 141, "magnetic_order": "none"}, "run_times": {"this_property": ["Our DFT code, r²SCAN single point with Bader charges (6 atoms, 972 k-points): 31 s on 4 vCPUs (Intel Xeon)."]}}